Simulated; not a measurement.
{"formula": "VPt2Ag", "space_group": "P4/mmm", "property": "orbital make-up of the electronic states", "method": {"name": "r²SCAN, with Löwdin's projections of the states", "program": "our DFT code", "known_error": "In our tests on 61 crystals, our DFT code and VASP agreed within 0.05 eV on a centre and 1 point on a share nine times in ten, but another choice of orbitals often changes a share by 10 to 60% of itself, and typically moves a centre by 0.1 eV, or by 0.3 for an early metal's d and 0.7 for a metal's p."}, "notes": ["Our DFT code projects the states on free atoms' orbitals, made orthogonal by Löwdin's method, and our own script averages over energy, so counts and shares are approximate.", "A shell's centre is the mean energy of the middle 80% of its filled states, over all its element's atoms, and its marks are the means around their 10% and 90% points. Its count includes its share of the bonds, so a formally empty shell has one too.", "Energies are from the Fermi level, and states are counted down to −12 eV, or −17 for V 3d. A shell may have gaps between its marks, so its centre is a mean and needn't be a level. Weight in a distant band can pull a mark far out, and the centre too.", "Densities of states are of both spins, and are converged to about 5%, except beside narrow peaks and in dips. Those at the Fermi level are averaged over about 0.1 eV, so beside a steep edge they take in its tail.", "The rest of the states lies in shells that aren't named, such as most elements' outer s, or in no orbital, as between the atoms. Most metals' empty p shells aren't projected on, so their neighbours' counts and shares take in part of that weight.", "These states are calculated without spin–orbit coupling, which would split Pt 5d.", "The remaining notes are on the crystal's structure and ground state.", "r²SCAN can give a metal moments that are too large, or that the real one lacks, and can choose the wrong order."], "caution": "The crystal's structure or ground state is in some doubt; see the notes after the results.", "values": {"filled_shells": {"V 3d": {"electrons_per_atom": 3.8, "centre_eV": -2.19, "lower_mark_eV": -5.2, "upper_mark_eV": -0.2}, "Pt 5d": {"electrons_per_atom": 9.0, "centre_eV": -3.61, "lower_mark_eV": -5.7, "upper_mark_eV": -1.5}, "Ag 4d": {"electrons_per_atom": 9.8, "centre_eV": -4.47, "lower_mark_eV": -6.0, "upper_mark_eV": -2.6}}, "states_at_the_fermi_level_per_eV_per_atom": 0.73, "mean_states_per_eV_per_atom_in_ranges_from_the_fermi_level": {"−1.5 to 0 eV": 0.73, "−0.3 to 0 eV": 0.85, "0 to 0.3 eV": 0.64, "0 to 1.5 eV": 0.66}, "shares_at_the_fermi_level_percent": {"V 3d": 50, "Pt 5d": 28, "Ag 4d": 3, "the rest": 19}, "states_at_the_fermi_level_per_eV_per_atom_of_its_element": {"V 3d": 1.46, "Pt 5d": 0.41, "Ag 4d": 0.079}}, "structure": {"cell": {"a": 2.788, "c": 7.855}, "sites": [["V", "1a", 0, 0, 0], ["Pt", "2h", 0.5, 0.5, 0.2257], ["Ag", "1b", 0, 0, 0.5]], "relaxed_in": "r²SCAN", "starting_structure": "a calculated one from the Alexandria database"}, "ground_state": {"method": "r²SCAN", "program": "our DFT code", "energy_above_hull_meV_per_atom": 46, "magnetic_order": "antiferromagnetic"}, "notes_on_the_results": {"notes": ["Within 1.5 eV of the Fermi level the density of states, per eV and atom and averaged over about 0.1 eV, is highest (0.94) at +1.35 eV. Within 1.5 eV of the Fermi level it is lowest (0.44) at +0.50 eV.", "The remaining notes are on the crystal's structure and ground state.", "In its magnetic order, a distortion strains the crystal by up to 0.5%, which is averaged out in the structure that is given."]}, "run_times": {"this_property": ["Our DFT code, r²SCAN single point with density of states (8 atoms, 637 k-points, 3,887-point k-mesh for the density of states, spin-polarised): 2.6 min on 16 vCPUs (Intel Xeon)."]}}